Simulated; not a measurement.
{"material": "I4/mmm NbPd₃(112) on R-3c Ti₂O₃(01-12)", "family": "joints between two conductors", "design": {"substrate": "Ti2O3", "film": "NbPd3", "fit": 1}, "method": "One abrupt interface between two stoichiometric slabs in vacuum, at 0 K, with the film strained to the substrate. Indices are on the axes of each space group's standard setting. Each crystal was relaxed beforehand in r²SCAN+rVV10 in VASP. The learned potential PET-MAD ranked its faces and endings, and with D3 chose the arrangement, and but for magnetic metals and some other magnets set the film's thinning and inner displacements and each slab's far face, which DFT holds as they are. r²SCAN+rVV10 in our DFT code (PAW, 480 eV, dipole correction) relaxed up to 6 Å on each side of the interface, and the same atoms of each slab alone, for up to three pairs of endings. The values are those of the pair with the highest work of separation less the cost of its two cuts, which is the potential's less what the bare slabs gain in DFT.", "check_against_measurements": {"summary": "The works were compared with published values for 30 pairs. The 6 pairs of solid elements, whose values rest on estimated surface energies, were 0.27 J/m² off (root mean square), but the 24 of a metal on a carbide, nitride or boride, mostly measured as liquid drops and then raised by 28% (the median by which the solid metals' calculated surface energies exceed their liquids' measured surface tensions), were 1.3 J/m² too high on average, and their differences hardly beat predicting none (1.15 against 1.26 J/m²). The work functions of 41 faces, nearly all of elements, were 0.31 eV off, and 0.11 eV too low on average. Works between other compounds, and the distance, are unchecked. About a fifth of the library was added after this comparison: most of its magnets, ordered alloys and semimetals, every crystal of over 24 atoms, and those with Pr, Nd or a noble gas.", "properties": {"work of separation": {"bar": "missed, with an error in a change of 1.18 J/m², against a bar of 0.45 and 1.44 for predicting no change", "least_change_taken_as_resolved": "1.45 J/m²"}, "contact potential": {"bar": "missed, with an error in a change of 0.41 eV, against a bar of 0.30 and 0.82 for predicting no change", "least_change_taken_as_resolved": "0.45 eV"}}}, "warnings": ["Nothing tests how far the two crystals would react in time, or whether this interface could be grown. Other faces, endings or oxygen contents can give very different values."], "substrate": {"formula": "Ti2O3", "space_group": "R-3c", "lattice_lengths_A": [5.09, 5.09, 13.769], "face": "(01-12)", "cells_in_the_ending": 1, "outer_planes_before_relaxing": "O₂, Ti₂ at 0.5 Å, O₂ at 1.2 Å, Ti₂ at 1.9 Å", "on_the_relaxed_bare_face": "each element's outermost atom lies at a depth of 0.0 Å for O and 0.5 Å for Ti", "bare_work_function_eV": 2.92}, "film": {"formula": "NbPd3", "space_group": "I4/mmm", "lattice_lengths_A": [3.896, 3.896, 7.995], "face": "(112)", "cells_in_the_ending": 1, "outer_planes_before_relaxing": "NbPd₃, NbPd₃ at 2.3 Å", "on_the_relaxed_bare_face": "each element's outermost atom lies at a depth of 0.0 Å for Pd and 0.3 Å for Nb", "note": "The lattice lengths are the unstrained crystal's, and the bare levels the strained film's.", "bare_work_function_eV": 4.9}, "fit": "1 cell of NbPd₃(112) on 1 of Ti₂O₃(01-12), with [11-1] along [2-1-10], in 27.7 Å² and 64 atoms; the film is strained by +4.8% and −1.1% in the plane and −1.1% along its normal", "values": {"work_of_separation_J_per_m2": 2.59, "shortest_distance_across_A": 2.08, "contact_potential_eV": 1.98}, "standard_errors": {}, "definitions": {"work_of_separation_J_per_m2": "The energy to part the interface into two relaxed slabs, with the film still strained.", "shortest_distance_across_A": "The shortest distance between an atom of the substrate and one of the film.", "contact_potential_eV": "The film's work function less the substrate's, on the bare faces that join."}, "search": ["the learned potential PET-MAD, with D3's dispersion, relaxed 32 placings, and has a work of separation of 2.76 J/m² for this one", "Ti₂O₃ ends, before relaxing and in one cell of its face, in O₂, Ti₂ at 0.5 Å, O₂ at 1.2 Å, Ti₂ at 1.9 Å", "NbPd₃ ends, before relaxing and in one cell of its face, in NbPd₃, NbPd₃ at 2.3 Å"], "other_endings": [], "bonding": "shortest distance across 2.08 Å (Nb–O, the film's atom first); contacts within 1.17 times their covalent radii and 0.7 Å of both atoms' shortest: Nb–O 3.6 per nm² at 2.08 Å, Pd–O 3.6 per nm² at 2.37 Å, Pd–Ti 10.8 per nm² at 2.50–2.73 Å", "structure": {"cell_A": [[5.09, 0.0, 0.0], [0.0, 5.45, 0.0], [0.0, 0.0, 40.32]], "symbols": "O O Ti Ti O O Ti Ti O O O O Ti Ti O O Ti Ti O O O O Ti Ti O O Ti Ti O O O O Ti Ti O O Ti Ti O O Nb Pd Pd Pd Nb Pd Pd Pd Nb Pd Pd Pd Nb Pd Pd Pd Nb Pd Pd Pd Nb Pd Pd Pd", "substrate_atoms": 40, "positions_from_the_learned_potential_A": [[3.38, 0.83, 6.85], [4.26, 3.56, 6.84], [4.89, 5.26, 7.41], [2.74, 2.54, 7.41], [1.57, 4.1, 7.9], [0.98, 1.38, 7.9], [2.56, 0.23, 8.63], [5.07, 2.96, 8.62], [4.29, 4.77, 9.21], [3.34, 2.05, 9.21], [0.8, 2.86, 10.53], [1.75, 0.14, 10.53], [2.52, 1.97, 11.03], [0.03, 4.69, 11.03], [4.15, 0.87, 11.71], [3.49, 3.59, 11.71], [0.0, 2.5, 12.41], [2.54, 5.22, 12.41], [1.74, 1.62, 12.88], [0.8, 4.34, 12.88], [3.35, 5.22, 14.25], [4.29, 2.5, 14.25], [5.09, 4.34, 14.72], [2.54, 1.62, 14.72], [1.6, 3.24, 15.41], [0.95, 0.52, 15.41], [2.55, 4.85, 16.11], [5.08, 2.15, 16.11], [4.31, 4.0, 16.6], [3.33, 1.26, 16.58], [0.77, 2.13, 17.96], [1.75, 4.81, 17.91], [2.51, 1.27, 18.39], [0.05, 3.97, 18.42], [4.08, 0.11, 19.07], [3.51, 2.85, 19.08], [5.01, 1.66, 19.98], [2.58, 4.44, 20.0], [1.61, 0.7, 20.02], [0.89, 3.44, 20.25], [3.25, 0.72, 33.25], [3.23, 3.44, 33.48], [0.61, 2.09, 33.4], [0.61, 4.8, 33.41], [4.79, 3.44, 31.28], [4.84, 0.71, 31.18], [2.27, 4.81, 31.19], [2.27, 2.07, 31.18], [1.33, 0.72, 28.96], [1.33, 3.44, 28.96], [3.87, 2.08, 28.96], [3.87, 4.8, 28.96], [2.89, 3.44, 26.77], [2.9, 0.72, 26.75], [0.36, 4.81, 26.74], [0.36, 2.07, 26.73], [4.57, 0.74, 24.45], [4.49, 3.45, 24.53], [1.98, 2.09, 24.51], [1.99, 4.79, 24.53], [0.97, 3.43, 22.34], [0.94, 0.69, 22.28], [3.59, 4.74, 22.27], [3.61, 2.05, 22.24]], "relaxed_positions_A": [[3.38, 0.83, 6.85], [4.26, 3.56, 6.84], [4.89, 5.26, 7.41], [2.74, 2.54, 7.41], [1.57, 4.1, 7.9], [0.98, 1.38, 7.9], [2.56, 0.23, 8.63], [5.07, 2.96, 8.62], [4.29, 4.77, 9.21], [3.34, 2.05, 9.21], [0.8, 2.86, 10.53], [1.75, 0.14, 10.53], [2.52, 1.97, 11.03], [0.03, 4.69, 11.03], [4.15, 0.87, 11.71], [3.49, 3.59, 11.71], [0.0, 2.5, 12.41], [2.54, 5.22, 12.41], [1.74, 1.62, 12.88], [0.8, 4.34, 12.88], [3.35, 5.22, 14.25], [4.29, 2.5, 14.25], [5.09, 4.34, 14.72], [2.54, 1.62, 14.72], [1.6, 3.24, 15.42], [0.95, 0.52, 15.41], [2.56, 4.84, 16.11], [5.09, 2.14, 16.12], [4.31, 3.99, 16.6], [3.35, 1.25, 16.58], [0.77, 2.16, 17.96], [1.76, 4.86, 17.9], [2.49, 1.33, 18.39], [0.06, 4.02, 18.43], [4.09, 0.14, 19.1], [3.52, 2.89, 19.09], [5.0, 1.69, 19.98], [2.6, 4.48, 20.01], [1.63, 0.75, 20.02], [0.92, 3.48, 20.25], [3.23, 0.71, 33.26], [3.2, 3.43, 33.49], [0.58, 2.08, 33.41], [0.58, 4.79, 33.41], [4.76, 3.43, 31.29], [4.81, 0.71, 31.19], [2.24, 4.8, 31.2], [2.24, 2.07, 31.19], [1.3, 0.71, 28.97], [1.3, 3.43, 28.97], [3.84, 2.08, 28.97], [3.84, 4.79, 28.97], [2.89, 3.44, 26.77], [2.9, 0.72, 26.76], [0.35, 4.8, 26.75], [0.36, 2.06, 26.74], [4.56, 0.71, 24.47], [4.47, 3.42, 24.56], [1.97, 2.08, 24.5], [1.97, 4.79, 24.53], [0.96, 3.43, 22.33], [0.94, 0.69, 22.3], [3.56, 4.71, 22.3], [3.62, 2.04, 22.23]], "largest_force_eV_per_A": 0.073}, "run_times": ["structure search with the learned potential PET-MAD and D3 (64 atoms): 134 s on 16 vCPUs (Intel Xeon).", "r²SCAN+rVV10 relaxation of a slab in our DFT code, 3 runs (24 to 64 atoms): 45 to 158 s each on 16 vCPUs (AMD EPYC, Intel Xeon).", "r²SCAN+rVV10 single point of a slab in our DFT code, 3 runs (24 to 64 atoms): 28 to 88 s each on 16 vCPUs (AMD EPYC)."]}